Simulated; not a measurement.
{"formula": "AgGaO(SO4)", "space_group": "C2/c", "property": "band gap under pressure", "method": {"name": "r²SCAN, from cells of slightly less and more volume with the shape and atoms relaxed, at 0 K", "program": "dft", "known_error": "In our tests of r²SCAN on nine mostly stiff crystals without moments, the gap's dE/d ln V was on average 1.0 eV from the measured one and its dE/dP 7 meV per GPa, though a soft crystal's error per GPa can be many times that."}, "notes": ["The remaining notes are on the crystal's structure and ground state.", "r²SCAN puts Cu's and Ag's filled d levels too high, so such a compound's gap is typically 0.8 to 1.5 eV too narrow, and can close."], "values": {"gap_slope_with_pressure_meV_per_GPa": 34.3, "gap_slope_with_log_volume_eV": -2.94, "least_direct_gap_slope_with_log_volume_eV": -3.06, "hydrostatic_bulk_modulus_GPa": 85.7}, "structure": {"cell": {"a": 6.887, "b": 8.817, "c": 6.715, "beta": 113.78}, "sites": [["Ag", "4e", 0, 0.3317, 0.25], ["Ga", "4a", 0, 0, 0], ["S", "4e", 0, 0.6816, 0.25], ["O", "4e", 0, 0.0709, 0.25], ["O", "8f", 0.0926, 0.2205, 0.6299], ["O", "8f", 0.1667, 0.4166, 0.9059]], "relaxed_in": "r²SCAN", "starting_structure": "a calculated one from the Alexandria database"}, "ground_state": {"method": "r²SCAN", "program": "dft", "energy_above_hull_meV_per_atom": 73, "band_gap_eV": 2.58, "magnetic_order": "none"}, "notes_on_the_results": {"notes": ["With 2% less and more volume (steps of 0.02 in ln V), and the shape and atoms relaxed, the pressure changes by +1.84 and −1.59 GPa, which is a bulk modulus of 85.7 GPa. Each 1% of volume changes a by 0.62%, b by 0.16% and c by 0.21%, and the angles too.", "The r²SCAN gap changes by +60 meV when squeezed and by −58 meV when stretched, so dE/d ln V is −2.94 eV and dE/dP is 34.3 meV per GPa.", "The least direct gap changes by +61 meV when squeezed and by −61 meV when stretched, so its dE/d ln V is −3.06 eV and its dE/dP is 35.6 meV per GPa."]}, "run_times": {"this_property": ["r²SCAN relaxation in a fixed cell, 9 runs (16 atoms, 245 k-points): from 9 s (3 steps) to 39 s (5 steps) on 16 vCPUs, summing to 3.2 min.", "r²SCAN single point with band energies, 2 runs (16 atoms, 48 k-points, bands at 52 k-points): 12 s each on 4 vCPUs (Intel Xeon).", "r²SCAN single point with band energies (16 atoms, 48 k-points, bands at 60 k-points): 8 s on 16 vCPUs (Intel Xeon).", "Together these used 56 vCPU-minutes."]}}